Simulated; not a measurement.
{"formula": "SrPt3ZnB", "space_group": "P6/mmm", "property": "orbital make-up of the electronic states", "method": {"name": "r²SCAN, with Löwdin's projections of the states", "program": "our DFT code", "known_error": "In our tests on 61 crystals, our DFT code and VASP agreed within 0.05 eV on a centre and 1 point on a share nine times in ten, but another choice of orbitals often changes a share by 10 to 60% of itself, and typically moves a centre by 0.1 eV, or by 0.3 for an early metal's d and 0.7 for a metal's p."}, "notes": ["Our DFT code projects the states on free atoms' orbitals, made orthogonal by Löwdin's method, and our own script averages over energy, so counts and shares are approximate.", "A shell's centre is the mean energy of the middle 80% of its filled states, over all its element's atoms, and its marks are the means around their 10% and 90% points. Its count includes its share of the bonds, so a formally empty shell has one too.", "In our tests against measurement (in arXiv:1505.05245 and arXiv:2007.11150), r²SCAN put the d states of Zn and Cd 1.6 to 3.2 eV too high.", "Energies are from the Fermi level, and states are counted down to −12 eV, or −17 for Zn 3d and B 2p. A shell may have gaps between its marks, so its centre is a mean and needn't be a level. Weight in a distant band can pull a mark far out, and the centre too.", "Densities of states are of both spins, and are converged to about 5%, except beside narrow peaks and in dips. Those at the Fermi level are averaged over about 0.1 eV, so beside a steep edge they take in its tail.", "The rest of the states lies in shells that aren't named, such as most elements' outer s, or in no orbital, as between the atoms. Most metals' empty p shells aren't projected on, so their neighbours' counts and shares take in part of that weight.", "The empty d shell of Sr is projected on for the shares, and not for the counts.", "The d shell of Sr is wide enough to take in part of the neighbours' states, so its weight at the Fermi level can be too high.", "These states are calculated without spin–orbit coupling, which would split Pt 5d."], "values": {"filled_shells": {"Pt 5d": {"electrons_per_atom": 9.1, "centre_eV": -3.87, "lower_mark_eV": -6.5, "upper_mark_eV": -2.0}, "Zn 3d": {"electrons_per_atom": 10.0, "centre_eV": -7.39, "lower_mark_eV": -7.7, "upper_mark_eV": -6.6}, "B 2p": {"electrons_per_atom": 2.6, "centre_eV": -5.21, "lower_mark_eV": -7.8, "upper_mark_eV": -1.0}}, "states_at_the_fermi_level_per_eV_per_atom": 0.28, "mean_states_per_eV_per_atom_in_ranges_from_the_fermi_level": {"−1.5 to 0 eV": 0.28, "−0.3 to 0 eV": 0.3, "0 to 0.3 eV": 0.25, "0 to 1.5 eV": 0.31}, "shares_at_the_fermi_level_percent": {"Pt 5d": 32, "B 2p": 19, "Sr 4d": 13, "the rest": 35}, "states_at_the_fermi_level_per_eV_per_atom_of_its_element": {"Sr 4d": 0.23, "Pt 5d": 0.18, "Zn 3d": 0.008, "B 2p": 0.32}}, "structure": {"cell": {"a": 5.623, "c": 7.172}, "sites": [["Sr", "1a", 0, 0, 0], ["Sr", "1b", 0, 0, 0.5], ["Pt", "6i", 0.5, 0, 0.2938], ["Zn", "2c", "1/3", "2/3", 0], ["B", "2d", "1/3", "2/3", 0.5]], "relaxed_in": "r²SCAN", "starting_structure": "a calculated one, made by putting other elements into a structure from the Materials Project or the Crystallography Open Database and relaxing it with the learned potential PET-OMat"}, "ground_state": {"method": "r²SCAN", "program": "our DFT code", "energy_above_hull_meV_per_atom": 0, "magnetic_order": "none"}, "notes_on_the_results": {"notes": ["Within 1.5 eV of the Fermi level the density of states, per eV and atom and averaged over about 0.1 eV, is highest (0.45) at +0.95 eV. Within 1.5 eV of the Fermi level it is lowest (0.21) at +0.40 eV."]}, "run_times": {"this_property": ["Our DFT code, r²SCAN single point with density of states, 2 runs (12 atoms, 245 k-points, 1,764-point k-mesh for the density of states): 16 to 17 s each on 16 vCPUs (AMD EPYC).", "Of these, the runs added for the analysis of the shells (methods run: r²SCAN) used 4.5 vCPU-minutes.", "Of these, the runs added for the analysis of the Fermi level (methods run: r²SCAN) used 4.3 vCPU-minutes.", "A calculation may also rest on runs that weren't added for it."]}}